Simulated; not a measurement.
{"formula": "CsAu(SeO4)2", "space_group": "C2/m", "property": "Mössbauer parameters", "of": {"nucleus": "197Au"}, "method": {"name": "r²SCAN", "program": "dft", "known_error": "Those of linear gold(I) were 11 to 38% too small, and those of square-planar gold(III) up to 1.9 mm/s off, most of all where the measured one is near zero."}, "notes": ["Spin–orbit coupling is left out, which can move the gradients at and beside Au. In our tests it moved some heavy elements' by next to nothing, and Bi's in Bi₂Se₃ by over half.", "The remaining notes are on the crystal's structure and ground state.", "In our tests on compounds of Rh, Ir, Pd, Pt or Au with oxygen or a halogen, the gap in r²SCAN was typically 30 to 50% narrower than HSE06's, which may itself be too wide."], "values": {"sites": {"Au": {"isomer_shift_mm_per_s": null, "quadrupole_splitting_mm_per_s": -0.53, "Vzz_1e21_V_per_m2": -5.02, "asymmetry": 0.03, "Vzz_axis": "at 66° to its shortest bond (to O)"}}}, "structure": {"cell": {"a": 10.831, "b": 5.298, "c": 7.909, "beta": 115.32}, "sites": [["Cs", "2a", 0, 0, 0], ["Au", "2d", 0, 0.5, 0.5], ["Se", "4i", 0.1949, 0, 0.6446], ["O", "4i", 0.1758, 0, 0.4314], ["O", "4i", 0.3467, 0, 0.8111], ["O", "8j", 0.1124, 0.2482, 0.6918]], "relaxed_in": "r²SCAN", "starting_structure": "a calculated one, made by putting other elements into a structure from the Materials Project or the Crystallography Open Database and relaxing it with the learned potential PET-OMat"}, "ground_state": {"method": "r²SCAN", "program": "dft", "energy_above_hull_meV_per_atom": 0, "magnetic_order": "none"}, "notes_on_the_results": {"notes": ["The parameters are for atoms at rest. Velocities are for the γ ray of 77.3 keV. The splitting has the sign of eQVzz, for the ground level's tabulated quadrupole moment Q of +547 mb (Stone, IAEA, INDC(NDS)-0833, 2021).", "At Au the isomer shift comes out as −0.05 mm/s.", "By Löwdin's projections in the DFT code, Au's d orbitals hold 8.96 electrons, and dxy + dx²−y² − (dxz + dyz)/2 − dz² is −0.38, with z along the axis of Vzz. These counts move charge from anions to cations, so they compare only between sites with like neighbours, and to about 0.03 electron. A positive imbalance makes Vzz more positive, but uneven p orbitals, which aren't counted, often outweigh it.", "The isomer shift is against a source in Pt, from the density at the nucleus by a straight line that is fitted to the measured shifts of 12 sites. It misses those by nearly a fifth of their range, so the shift isn't given as a value."]}, "run_times": {"this_property": ["r²SCAN single point with electric field gradients (12 atoms, 192 k-points): 16 s on 4 vCPUs (Intel Xeon).", "r²SCAN single point (12 atoms, 192 k-points): 47 s on 4 vCPUs (Intel Xeon).", "Together these used 4.2 vCPU-minutes."]}}